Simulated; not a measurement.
{"material": "amorphous Ta₂O₅", "defect": "C in place of O", "method": "These results are calculated by density functional theory, in the hybrid HSE06 unless a key names another functional. The film is modelled by 6 periodic cells, with no surface, which were chosen from 8 for a low energy and a wide gap. First the learned potential PET-MAD-S 1.6 quenched them from the melt at about 70 K/ps, with springs to keep hot anions from pairing. r²SCAN then aged each by keeping whichever of over 100 local disturbances lowered it, and r²SCAN+rVV10 relaxed it to zero stress. Plain r²SCAN then relaxed its atoms once more. Each site is a random O atom of a cell. The film only relaxes about the defect, and isn't melted or annealed with it, so an impurity that was there during growth may be bonded otherwise. Our plane-wave PAW DFT code relaxed each charge at fixed volume and spin, first in r²SCAN (500 eV) from distorted starts and from the neighbouring charges' structures, and then in HSE06 (450 eV) from the best of those, at Γ. Spin–orbit coupling and zero-point motion are left out. Charged cells have Kumagai and Oba's correction, and vertical levels that of Gake et al., both in our own code, with the film's dielectric constants from perturbation theory in r²SCAN, at Γ in one to three of its cells.", "known_error": "In our tests, mostly on vacancies, H and main-group guests in oxides and nitrides, a site's thermodynamic level in HSE06 moved by 0.05 eV in VASP at the same structures (root mean square), by 0.2 in a cell four times as large, and by 0.2 with 60% more starts, which moved a mean of six sites by 0.1. Most hardly moved, and a few by 1 eV or more. Those starts moved HSE06's vertical levels by 0.4 eV, and formation energies in both HSE06 and r²SCAN by 0.2, apart from two sites in Si₃N₄. Where we compared them, HSE06's gaps of such cells lay from about 1.5 eV under measured ones (SiO₂ and AlN) to about 1 over (Nb₂O₅), so whether a level near an edge is in a real film's gap isn't settled.", "check_against_measurements": "In HSE06, eleven vertical levels in amorphous oxides were 0.9 eV from measured absorption, photoemission and detrapping energies (root mean square), which misses our bar of 0.6, though an absorption also has the attraction that these leave out. The error in a change was 1.2 eV, against 2.1 for predicting none. HSE06's thermodynamic levels in two silicate glasses failed against redox potentials in melts: under 80% of pairs were in order, and changes were worse than predicting none. A melt compensates each charge and these cells don't, and the errors follow the defect's charge, by about 1 eV for each unit.", "definitions": "A level is the Fermi level at which two relaxed charges are equal in energy, whatever barrier lies between them. A vertical level keeps the atoms of its first charge, and has no attraction between electron and hole. Each method's edges are its own highest filled and lowest empty levels of the same cell with nothing added. They can be tail states, and they and the film's own traps can lie on the miscoordinated atoms that a fast quench leaves. U is the level at which a charge gains an electron less that at which it loses one. It is given only at sites where every carrier is on or beside the defect, so its mean needn't be the difference of the mean levels. A carrier counts as spread if under about half of it lies in a sphere of 15 atoms' volume. So small a cell can't hold a shallow, hydrogen-like state. A state with no unpaired electron is spin-restricted. Each method has its own state of each charge, which is the lowest that it found, except that one with a spread carrier has to be 0.7 eV lower to count, and one with a carrier trapped elsewhere 0.5 eV. Charges that weren't tried can be lower, as the film itself can trap further carriers. A bond is any contact within 0.45 Å of the covalent radii's sum that no third atom bridges at over 80°. Formation energies have the Fermi level at the method's own valence edge, and exchange atoms with graphite and O₂ molecules. They leave out what the glass itself gained, where undoing the defect shows a gain. An atom's spin or share is that in its Voronoi cell.", "charges_tried": ["+2", "+1", "0", "−1", "−2"], "site": "6 of 6", "place_angstrom": [10.74, 8.2, 1.55], "bonds_of_the_O_that_was_there_in_r2scan": "Ta at 1.99, Ta at 2.02, Ta at 2.17 Å", "the_host_cells_atoms_by_number_of_bonds_in_r2scan": {"O": {"2": 54, "3": 21}, "Ta": {"4": 1, "5": 9, "6": 18, "7": 2}}, "structure_before_relaxing_made_from_the_r2scan_host": {"lattice_angstrom": [[11.771, -0.259, -0.158], [-0.258, 11.714, 0.072], [-0.147, 0.063, 10.835]], "positions_angstrom": {"O1": [6.88, 5.65, 2.78], "O2": [3.8, 0.93, 8.19], "O3": [10.75, 1.14, 3.87], "O4": [6.19, 8.53, 7.12], "O5": [8.62, 11.17, 3.33], "O6": [0.07, 5.25, 7.31], "O7": [11.25, 5.93, 4.68], "O8": [5.7, 2.17, 9.89], "O9": [7.59, 6.25, 7.73], "O10": [4.79, 5.9, 7.98], "O11": [0.36, 3.97, 9.86], "O12": [8.88, 4.71, 0.42], "O13": [8.34, 9.63, 6.53], "O14": [4.68, 4.22, 3.54], "O15": [10.03, 8.7, 3.91], "O16": [6.92, 3.32, 1.42], "O17": [3.72, 3.0, 0.75], "O18": [0.02, 7.33, 10.18], "O19": [7.99, 8.76, 2.0], "O20": [2.47, 4.02, 6.28], "O21": [2.38, 10.32, 9.46], "O22": [5.54, 10.63, 3.24], "O23": [1.29, 1.76, 7.26], "O24": [2.24, 11.01, 6.67], "O25": [1.93, 5.25, 3.95], "O26": [4.18, 1.75, 5.39], "O27": [5.2, 10.63, 8.81], "O28": [0.22, 9.36, 5.98], "O29": [8.71, 3.28, 3.51], "O30": [5.91, 9.42, 0.52], "O31": [2.63, 3.12, 8.89], "O32": [11.24, 0.87, 9.79], "O33": [4.19, 6.58, 5.5], "O34": [7.0, 7.18, 4.82], "O35": [10.67, 11.43, 1.7], "O36": [6.95, 1.12, 4.34], "O37": [3.32, 9.97, 1.47], "O38": [2.08, 2.46, 3.25], "O39": [4.24, 0.28, 0.14], "O40": [1.94, 1.11, 10.06], "O41": [7.75, 3.27, 7.35], "O42": [1.88, 0.48, 1.67], "O43": [-0.07, 3.37, 5.35], "O44": [5.27, 11.01, 6.23], "O45": [9.28, 1.61, 5.73], "O46": [8.77, 1.92, 9.84], "O47": [9.37, 9.86, 0.3], "O48": [9.12, 7.62, 10.1], "O49": [4.25, 6.86, 3.08], "O50": [7.81, 0.35, 7.66], "O51": [9.7, 5.87, 2.59], "O52": [6.9, 6.97, 10.6], "O53": [10.74, 9.3, 8.57], "O54": [1.86, 6.74, 6.01], "O55": [1.03, 7.52, 3.08], "O56": [8.87, 1.57, 1.63], "O57": [0.51, 10.06, 0.28], "O58": [6.21, 4.84, 5.71], "O59": [0.43, 10.75, 3.52], "O60": [9.99, 5.4, 8.98], "O61": [2.64, 8.86, 4.65], "O62": [4.86, 3.24, 7.58], "O63": [4.79, 1.31, 2.74], "O64": [1.16, 0.84, 4.98], "O65": [9.68, 7.58, 6.49], "O66": [11.65, 2.16, 1.5], "O67": [6.76, 0.35, 0.83], "O68": [10.55, 11.29, 6.5], "O69": [6.91, 4.48, 9.39], "O70": [3.49, 8.67, 7.61], "O71": [2.02, 6.32, 8.67], "O72": [3.15, 11.3, 4.21], "O73": [10.78, 2.15, 7.67], "O74": [7.52, 9.66, 9.23], "Ta75": [7.51, 8.73, 10.9], "Ta76": [8.28, 4.61, 2.24], "Ta77": [7.33, 2.0, 0.21], "Ta78": [5.55, 5.86, 4.2], "Ta79": [9.51, 9.79, 2.37], "Ta80": [8.82, 1.89, 7.7], "Ta81": [6.67, 10.31, 7.66], "Ta82": [0.74, 2.27, 9.05], "Ta83": [7.74, 7.66, 6.42], "Ta84": [3.79, 2.84, 2.63], "Ta85": [1.61, 10.39, 4.97], "Ta86": [8.26, 5.8, 9.72], "Ta87": [5.14, 0.19, 4.53], "Ta88": [2.67, 7.04, 4.08], "Ta89": [10.46, 1.18, 0.57], "Ta90": [0.7, 1.01, 3.05], "Ta91": [11.39, 1.3, 5.82], "Ta92": [3.27, 2.45, 6.86], "Ta93": [0.82, 4.99, 5.5], "Ta94": [3.26, 6.86, 7.36], "Ta95": [0.15, 5.69, 9.08], "Ta96": [8.71, 1.35, 3.82], "Ta97": [3.45, 10.6, 8.03], "Ta98": [10.39, 9.36, 6.75], "Ta99": [3.81, 2.0, 9.96], "Ta100": [5.1, 10.8, 1.44], "Ta101": [10.8, 8.6, 10.43], "Ta102": [10.94, 7.14, 3.25], "Ta103": [6.14, 4.61, 7.6], "Ta104": [2.13, 10.98, 0.42], "C105": [10.74, 8.2, 1.55]}}, "gap_in_hse06_ev": 4.88, "gap_in_r2scan_ev": 3.79, "levels": [{"charges": "+2/+1", "above_valence_edge_in_hse06_ev": 3.8, "below_conduction_edge_in_hse06_ev": 1.08, "above_valence_edge_in_r2scan_ev": 3.02}, {"charges": "+1/0", "above_valence_edge_in_hse06_ev": 4.1, "below_conduction_edge_in_hse06_ev": 0.78, "above_valence_edge_in_r2scan_ev": 3.29, "notes_on_hse06": ["Here neither charge is the lowest anywhere in the gap."]}, {"charges": "0/−1", "above_valence_edge_in_hse06_ev": 3.78, "below_conduction_edge_in_hse06_ev": 1.1, "above_valence_edge_in_r2scan_ev": 2.98, "notes_on_hse06": ["Here neither charge is the lowest anywhere in the gap."]}, {"charges": "−1/−2", "above_valence_edge_in_hse06_ev": 3.36, "below_conduction_edge_in_hse06_ev": 1.52, "above_valence_edge_in_r2scan_ev": 2.58}, {"charges": "+1/−1", "above_valence_edge_in_hse06_ev": 3.94, "below_conduction_edge_in_hse06_ev": 0.94, "above_valence_edge_in_r2scan_ev": 3.14, "notes_on_hse06": ["Here neither charge is the lowest anywhere in the gap."]}, {"charges": "0/−2", "above_valence_edge_in_hse06_ev": 3.57, "below_conduction_edge_in_hse06_ev": 1.31, "above_valence_edge_in_r2scan_ev": 2.78}, {"charges": "+2/−2", "above_valence_edge_in_hse06_ev": 3.76, "below_conduction_edge_in_hse06_ev": 1.12, "above_valence_edge_in_r2scan_ev": 2.97}], "vertical_levels": [{"from_charge": "+1", "to_charge": "+2", "above_valence_edge_in_hse06_ev": 2.47, "below_conduction_edge_in_hse06_ev": 2.41}, {"from_charge": "+1", "to_charge": "0", "above_valence_edge_in_hse06_ev": 4.9, "below_conduction_edge_in_hse06_ev": -0.02, "notes_on_hse06": ["Here it lies within the conduction band."]}, {"from_charge": "0", "to_charge": "+1", "above_valence_edge_in_hse06_ev": 3.16, "below_conduction_edge_in_hse06_ev": 1.72}, {"from_charge": "−1", "to_charge": "0", "above_valence_edge_in_hse06_ev": 1.73, "below_conduction_edge_in_hse06_ev": 3.14}, {"from_charge": "−1", "to_charge": "−2", "above_valence_edge_in_hse06_ev": 4.37, "below_conduction_edge_in_hse06_ev": 0.51}, {"from_charge": "−2", "to_charge": "−1", "above_valence_edge_in_hse06_ev": 2.12, "below_conduction_edge_in_hse06_ev": 2.76}], "u_by_charge_in_hse06_ev": {"+1": 0.29, "0": -0.32, "−1": -0.42}, "states_in_hse06": [{"charge": "+2", "unpaired_electrons": 0, "carriers": "on or beside the defect", "lowest_of_the_charges_tried_at_fermi_levels": "below 3.76 eV", "formation_energy_in_r2scan_ev": 0.77, "correction_included_in_hse06_ev": 0.24, "bonds_of_the_added_C": "O at 1.23, Ta at 2.20, Ta at 2.21 Å", "new_bonds_between_anions": ["O55–C105 at 1.23 Å"], "other_minima": [{"uncorrected_energy_over_this_in_hse06_ev": 0.17, "unpaired_electrons": 0}, {"uncorrected_energy_over_this_in_hse06_ev": 0.25, "unpaired_electrons": 2}], "unpaired_electrons_tried_in_either_method": [0, 2], "starts": {"HSE06": 3, "r²SCAN": 19}, "largest_force_ev_per_angstrom": 0.043, "relaxed_positions_of_atoms_that_moved_over_0.15_angstrom": {"O1": [6.7, 5.45, 2.82], "O4": [6.25, 8.39, 7.26], "O5": [8.57, 11.17, 3.18], "O6": [0.05, 5.44, 7.23], "O7": [11.19, 6.08, 4.57], "O8": [5.61, 2.22, 9.76], "O9": [7.8, 6.19, 8.12], "O10": [4.97, 5.94, 8.26], "O11": [0.45, 3.88, 9.73], "O12": [9.04, 4.3, 0.57], "O13": [8.39, 9.32, 6.83], "O14": [4.6, 4.4, 3.86], "O15": [9.86, 9.18, 4.45], "O16": [6.67, 3.27, 1.38], "O18": [0.19, 7.37, 9.86], "O19": [8.66, 8.36, 2.41], "O20": [2.39, 4.06, 6.1], "O21": [2.47, 10.46, 9.38], "O22": [5.43, 10.82, 3.1], "O24": [2.21, 10.83, 6.59], "O25": [1.87, 5.7, 3.82], "O26": [4.05, 1.67, 5.46], "O27": [5.27, 10.49, 8.88], "O29": [8.44, 3.13, 3.61], "O30": [6.37, 9.27, 0.92], "O33": [4.33, 6.68, 5.71], "O34": [7.44, 7.24, 4.67], "O35": [10.67, 11.72, 1.55], "O36": [6.91, 0.93, 4.49], "O37": [3.51, 9.84, 1.19], "O38": [2.08, 2.63, 3.11], "O41": [7.68, 3.11, 7.35], "O42": [1.86, 0.34, 1.73], "O44": [4.95, 10.97, 6.25], "O47": [9.73, 9.57, 0.59], "O48": [9.32, 7.46, 10.24], "O49": [4.53, 7.11, 3.35], "O50": [7.91, 0.11, 7.79], "O51": [9.23, 5.73, 2.94], "O52": [7.33, 6.65, 11.22], "O53": [10.7, 9.22, 8.4], "O54": [1.99, 6.76, 6.12], "O55": [-0.45, 7.71, 1.54], "O57": [0.62, 9.92, 0.29], "O58": [6.6, 5.46, 6.06], "O59": [0.05, 10.79, 3.48], "O60": [10.16, 5.21, 9.21], "O61": [2.11, 8.78, 4.11], "O62": [4.91, 3.46, 7.33], "O63": [4.72, 1.58, 2.97], "O64": [1.15, 0.85, 4.8], "O65": [9.61, 7.35, 6.15], "O66": [11.67, 2.39, 1.48], "O67": [6.75, 0.4, 0.61], "O68": [10.66, 11.25, 6.35], "O69": [7.08, 4.31, 9.56], "O70": [3.52, 8.65, 7.76], "O71": [2.19, 6.1, 8.72], "O72": [3.09, 11.14, 4.16], "O74": [7.67, 9.39, 9.62], "Ta75": [7.89, 8.43, 11.42], "Ta76": [8.13, 4.36, 2.26], "Ta77": [7.26, 2.11, 0.08], "Ta78": [5.7, 5.94, 4.28], "Ta79": [10.07, 10.02, 2.58], "Ta80": [8.79, 1.74, 7.67], "Ta81": [6.91, 10.01, 8.12], "Ta83": [7.7, 7.39, 6.56], "Ta84": [3.82, 3.08, 2.67], "Ta85": [1.49, 10.47, 4.88], "Ta86": [8.51, 5.63, 9.95], "Ta88": [2.89, 7.14, 4.37], "Ta89": [10.4, 1.5, 0.51], "Ta90": [0.7, 1.22, 2.86], "Ta91": [11.39, 1.41, 5.69], "Ta92": [3.25, 2.61, 6.85], "Ta93": [0.74, 5.2, 5.43], "Ta94": [3.46, 6.87, 7.54], "Ta95": [0.32, 5.65, 9.02], "Ta96": [8.62, 1.19, 3.82], "Ta97": [3.59, 10.74, 7.88], "Ta98": [10.41, 9.41, 6.46], "Ta100": [5.26, 10.71, 1.3], "Ta101": [10.94, 8.6, 10.17], "Ta102": [9.67, 7.17, 4.06], "Ta103": [6.28, 4.63, 7.81], "Ta104": [2.22, 10.9, 0.33], "C105": [10.87, 7.98, 2.39]}}, {"charge": "+1", "unpaired_electrons": 1, "carriers": "on or beside the defect", "formation_energy_in_r2scan_ev": 3.8, "correction_included_in_hse06_ev": 0.08, "bonds_of_the_added_C": "O at 1.21, Ta at 1.94, Ta at 2.67 Å", "new_bonds_between_anions": ["O55–C105 at 1.21 Å"], "atoms_with_most_spin": [{"atom": "C105", "spin": 0.34}, {"atom": "Ta102", "spin": 0.32, "from_the_added_atom_angstrom": 1.9, "bonds": "O at 1.92, C at 1.94, O at 1.97, O at 2.06, O at 2.31, O at 2.39 Å"}, {"atom": "O55", "spin": 0.15, "from_the_added_atom_angstrom": 1.2, "bonds": "C at 1.21, Ta at 2.28 Å"}], "other_minima": [{"uncorrected_energy_over_this_in_hse06_ev": 0.26, "unpaired_electrons": 1}], "unpaired_electrons_tried_in_either_method": [1, 3], "starts": {"HSE06": 2, "r²SCAN": 19}, "largest_force_ev_per_angstrom": 0.035, "relaxed_positions_of_atoms_that_moved_over_0.15_angstrom": {"O1": [6.67, 5.54, 2.85], "O4": [6.27, 8.34, 7.5], "O5": [8.58, 11.23, 3.13], "O8": [5.61, 2.24, 9.78], "O9": [7.79, 6.17, 8.12], "O10": [4.96, 5.89, 8.26], "O11": [0.47, 3.86, 9.8], "O12": [9.01, 4.39, 0.63], "O13": [8.27, 9.39, 6.76], "O14": [4.57, 4.36, 3.83], "O15": [9.74, 9.28, 4.44], "O16": [6.69, 3.32, 1.42], "O18": [0.16, 7.43, 9.71], "O19": [8.51, 8.45, 2.43], "O20": [2.43, 4.03, 6.12], "O21": [2.54, 10.46, 9.37], "O22": [5.43, 10.78, 3.09], "O24": [2.17, 10.74, 6.6], "O25": [1.86, 5.64, 3.86], "O26": [4.05, 1.64, 5.44], "O28": [0.19, 9.22, 5.89], "O29": [8.44, 3.17, 3.62], "O30": [6.33, 9.31, 0.85], "O33": [4.27, 6.63, 5.73], "O34": [6.87, 7.5, 4.78], "O35": [10.64, 11.7, 1.55], "O36": [6.92, 0.92, 4.47], "O37": [3.5, 9.87, 1.19], "O38": [2.06, 2.59, 3.14], "O41": [7.69, 3.11, 7.36], "O42": [1.84, 0.31, 1.73], "O44": [4.92, 10.94, 6.23], "O47": [9.79, 9.49, 0.67], "O48": [9.35, 7.45, 10.32], "O49": [4.39, 7.08, 3.34], "O50": [7.93, 0.14, 7.81], "O51": [9.2, 5.83, 3.04], "O52": [7.28, 6.68, 11.2], "O53": [10.55, 9.22, 8.37], "O54": [1.95, 6.74, 6.19], "O55": [0.03, 7.93, 1.39], "O56": [8.8, 1.71, 1.55], "O57": [0.56, 10.09, 0.05], "O58": [6.65, 5.44, 6.04], "O59": [0.0, 10.77, 3.47], "O60": [10.17, 5.2, 9.27], "O61": [2.05, 8.76, 4.11], "O62": [4.95, 3.43, 7.3], "O63": [4.72, 1.54, 2.96], "O64": [1.13, 0.8, 4.82], "O65": [9.48, 7.4, 6.07], "O66": [11.68, 2.38, 1.5], "O67": [6.74, 0.46, 0.64], "O68": [10.62, 11.24, 6.36], "O69": [7.09, 4.29, 9.57], "O70": [3.54, 8.63, 7.77], "O71": [2.2, 6.09, 8.8], "O72": [3.07, 11.11, 4.17], "O74": [7.78, 9.49, 9.68], "Ta75": [7.87, 8.44, 11.45], "Ta76": [8.13, 4.49, 2.33], "Ta77": [7.27, 2.18, 0.11], "Ta78": [5.64, 6.02, 4.3], "Ta79": [9.97, 10.02, 2.62], "Ta81": [6.94, 10.01, 8.19], "Ta83": [7.61, 7.41, 6.5], "Ta84": [3.8, 3.05, 2.7], "Ta85": [1.44, 10.44, 4.89], "Ta86": [8.49, 5.66, 9.95], "Ta88": [2.81, 7.11, 4.41], "Ta89": [10.41, 1.49, 0.52], "Ta90": [0.68, 1.18, 2.87], "Ta93": [0.76, 5.13, 5.48], "Ta94": [3.44, 6.84, 7.58], "Ta95": [0.32, 5.63, 9.07], "Ta97": [3.61, 10.73, 7.86], "Ta98": [10.29, 9.4, 6.43], "Ta100": [5.25, 10.75, 1.29], "Ta101": [10.92, 8.63, 10.11], "Ta102": [10.08, 7.34, 3.83], "Ta103": [6.32, 4.63, 7.8], "Ta104": [2.22, 10.93, 0.3], "C105": [11.21, 7.67, 2.3]}}, {"charge": "0", "unpaired_electrons": 0, "carriers": "on or beside the defect", "formation_energy_in_r2scan_ev": 7.09, "bonds_of_the_added_C": "O at 1.27, Ta at 1.85, Ta at 2.56 Å", "new_bonds_between_anions": ["O55–C105 at 1.27 Å"], "other_minima": [{"uncorrected_energy_over_this_in_hse06_ev": 0.15, "unpaired_electrons": 0}], "unpaired_electrons_tried_in_either_method": [0, 2], "starts": {"HSE06": 2, "r²SCAN": 23}, "largest_force_ev_per_angstrom": 0.03, "relaxed_positions_of_atoms_that_moved_over_0.15_angstrom": {"O1": [6.68, 5.55, 2.84], "O4": [6.28, 8.35, 7.53], "O5": [8.59, 11.23, 3.14], "O8": [5.62, 2.25, 9.76], "O9": [7.77, 6.18, 8.12], "O10": [4.95, 5.91, 8.24], "O11": [0.48, 3.89, 9.79], "O12": [8.99, 4.39, 0.61], "O13": [8.24, 9.46, 6.71], "O14": [4.58, 4.37, 3.82], "O15": [9.76, 9.25, 4.42], "O16": [6.66, 3.32, 1.41], "O18": [0.18, 7.48, 9.6], "O19": [8.41, 8.53, 2.41], "O20": [2.44, 4.04, 6.11], "O21": [2.55, 10.47, 9.37], "O22": [5.42, 10.78, 3.07], "O24": [2.17, 10.78, 6.59], "O25": [1.88, 5.63, 3.84], "O26": [4.05, 1.64, 5.44], "O29": [8.4, 3.14, 3.61], "O30": [6.28, 9.32, 0.79], "O33": [4.27, 6.64, 5.72], "O34": [6.86, 7.53, 4.78], "O35": [10.65, 11.71, 1.55], "O36": [6.91, 0.9, 4.48], "O37": [3.47, 9.9, 1.18], "O38": [2.07, 2.62, 3.14], "O44": [4.92, 10.94, 6.21], "O47": [9.76, 9.53, 0.65], "O48": [9.3, 7.5, 10.25], "O49": [4.39, 7.09, 3.33], "O50": [7.91, 0.19, 7.8], "O51": [9.23, 5.76, 3.04], "O52": [7.28, 6.69, 11.2], "O53": [10.53, 9.25, 8.35], "O54": [1.95, 6.74, 6.18], "O55": [-0.08, 8.01, 1.24], "O56": [8.8, 1.71, 1.53], "O57": [0.53, 10.21, -0.02], "O58": [6.65, 5.46, 6.03], "O59": [0.02, 10.81, 3.47], "O60": [10.17, 5.24, 9.28], "O61": [2.07, 8.77, 4.13], "O62": [4.96, 3.44, 7.29], "O63": [4.72, 1.55, 2.95], "O64": [1.15, 0.83, 4.82], "O65": [9.48, 7.43, 6.2], "O66": [11.67, 2.4, 1.51], "O67": [6.73, 0.47, 0.63], "O68": [10.62, 11.25, 6.33], "O69": [7.07, 4.31, 9.57], "O70": [3.53, 8.64, 7.75], "O71": [2.2, 6.09, 8.78], "O72": [3.06, 11.12, 4.16], "O74": [7.77, 9.56, 9.67], "Ta75": [7.86, 8.48, 11.44], "Ta76": [8.14, 4.49, 2.34], "Ta77": [7.27, 2.19, 0.12], "Ta78": [5.66, 6.06, 4.3], "Ta79": [9.99, 10.0, 2.61], "Ta81": [6.94, 10.06, 8.16], "Ta83": [7.61, 7.44, 6.51], "Ta84": [3.82, 3.06, 2.69], "Ta85": [1.43, 10.44, 4.89], "Ta86": [8.47, 5.69, 9.96], "Ta88": [2.81, 7.11, 4.4], "Ta89": [10.41, 1.5, 0.52], "Ta90": [0.68, 1.2, 2.88], "Ta93": [0.76, 5.12, 5.46], "Ta94": [3.42, 6.85, 7.57], "Ta95": [0.3, 5.67, 9.04], "Ta97": [3.6, 10.74, 7.85], "Ta98": [10.28, 9.36, 6.46], "Ta100": [5.23, 10.76, 1.26], "Ta101": [10.94, 8.63, 10.16], "Ta102": [10.14, 7.35, 3.75], "Ta103": [6.32, 4.65, 7.79], "Ta104": [2.2, 10.97, 0.28], "C105": [11.1, 7.72, 2.21]}}, {"charge": "−1", "unpaired_electrons": 1, "carriers": "on or beside the defect", "formation_energy_in_r2scan_ev": 10.07, "correction_included_in_hse06_ev": 0.02, "bonds_of_the_added_C": "Ta at 2.04, Ta at 2.07, Ta at 2.25 Å", "atoms_with_most_spin": [{"atom": "C105", "spin": 0.68}], "unpaired_electrons_tried_in_either_method": [1], "starts": {"HSE06": 1, "r²SCAN": 16}, "largest_force_ev_per_angstrom": 0.017, "relaxed_positions_of_atoms_that_moved_over_0.15_angstrom": {"O7": [11.28, 5.79, 4.55], "O8": [5.59, 2.3, 9.99], "O12": [8.92, 5.12, 0.46], "O15": [9.92, 8.84, 4.05], "O16": [7.1, 3.43, 1.29], "O17": [3.55, 3.04, 0.78], "O18": [0.31, 7.16, 10.25], "O19": [7.99, 8.69, 1.84], "O27": [5.24, 10.59, 8.66], "O29": [8.85, 3.33, 3.35], "O32": [11.1, 0.72, 9.7], "O35": [10.76, 11.18, 1.92], "O36": [6.95, 1.33, 4.26], "O38": [1.92, 2.47, 3.28], "O42": [2.03, 0.51, 1.73], "O44": [5.5, 11.05, 6.06], "O46": [8.65, 1.86, 9.71], "O47": [9.02, 10.52, 0.47], "O48": [9.21, 7.86, 10.13], "O50": [7.8, 0.38, 7.5], "O51": [9.52, 6.1, 2.83], "O52": [6.91, 7.23, 10.27], "O53": [10.87, 9.22, 8.53], "O55": [1.03, 7.71, 3.32], "O59": [0.71, 10.65, 3.47], "O60": [10.06, 5.6, 8.98], "O61": [2.83, 8.86, 4.85], "O63": [4.69, 1.47, 2.81], "O66": [11.55, 1.7, 1.36], "O69": [7.05, 4.56, 9.38], "O74": [7.63, 9.86, 9.11], "Ta75": [7.54, 8.95, 10.74], "Ta76": [8.33, 4.77, 2.25], "Ta79": [9.37, 9.8, 2.43], "Ta81": [6.7, 10.33, 7.48], "Ta82": [0.64, 2.14, 9.07], "Ta84": [3.6, 2.92, 2.66], "Ta86": [8.29, 5.98, 9.66], "Ta87": [5.2, 0.34, 4.49], "Ta89": [10.28, 0.64, 0.51], "Ta101": [11.06, 8.39, 10.37], "Ta102": [10.9, 7.33, 3.37]}}, {"charge": "−2", "unpaired_electrons": 0, "lowest_of_the_charges_tried_at_fermi_levels": "above 3.76 eV", "formation_energy_in_r2scan_ev": 12.65, "correction_included_in_hse06_ev": 0.22, "bonds_of_the_added_C": "Ta at 1.95, Ta at 1.98, Ta at 2.16 Å", "unpaired_electrons_tried_in_either_method": [0], "starts": {"HSE06": 1, "r²SCAN": 9}, "largest_force_ev_per_angstrom": 0.012, "relaxed_positions_of_atoms_that_moved_over_0.15_angstrom": {"O1": [6.72, 5.54, 2.79], "O7": [11.28, 5.73, 4.51], "O12": [8.97, 4.94, 0.56], "O15": [9.94, 8.89, 4.01], "O19": [7.85, 9.02, 1.91], "O30": [5.83, 9.34, 0.38], "O44": [5.43, 11.03, 6.11], "O48": [9.06, 7.71, 9.82], "O51": [9.37, 6.05, 2.99], "O53": [10.81, 9.27, 8.43], "O55": [1.0, 7.76, 3.44], "O59": [0.57, 10.75, 3.45], "O61": [2.86, 8.92, 4.85], "O63": [4.77, 1.48, 2.82], "Ta102": [10.83, 7.33, 3.39], "C105": [10.65, 8.04, 1.58]}}]}